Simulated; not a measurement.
{"formula": "NiAu2Zn4", "space_group": "I4/mmm", "property": "Mössbauer parameters", "of": {"nucleus": "197Au"}, "method": {"name": "r²SCAN", "program": "dft", "known_error": "Those of linear gold(I) were 11 to 38% too small, and those of square-planar gold(III) up to 1.9 mm/s off, most of all where the measured one is near zero."}, "notes": ["Spin–orbit coupling is left out, which can move the gradients at and beside Au. In our tests it moved some heavy elements' by next to nothing, and Bi's in Bi₂Se₃ by over half."], "structure": {"cell": {"a": 4.197, "c": 12.119}, "sites": [["Ni", "2a", 0, 0, 0], ["Au", "4e", 0, 0, 0.2416], ["Zn", "8g", 0, 0.5, 0.1047]], "relaxed_in": "r²SCAN", "starting_structure": "a calculated one from the Alexandria database"}, "values": {"sites": {"Au": {"isomer_shift_mm_per_s": null, "quadrupole_splitting_mm_per_s": -0.6, "Vzz_1e21_V_per_m2": -5.65, "asymmetry": 0, "Vzz_axis": "along c (towards a neighbouring Ni)"}}}, "ground_state": {"method": "r²SCAN", "program": "dft", "energy_above_hull_meV_per_atom": 60, "magnetic_order": "none"}, "notes_on_the_results": {"notes": ["The parameters are for atoms at rest. Velocities are for the γ ray of 77.3 keV. The splitting has the sign of eQVzz, for the ground level's tabulated quadrupole moment Q of +547 mb (Stone, IAEA, INDC(NDS)-0833, 2021).", "At Au the isomer shift comes out as +2.02 mm/s.", "At Au, a coarser mesh of k-points changes the quadrupole splitting by 0.04 mm/s.", "By Löwdin's projections in the DFT code, Au's d orbitals hold 9.78 electrons, and dxy + dx²−y² − (dxz + dyz)/2 − dz² is 0.00, with z along the axis of Vzz. These counts move charge from anions to cations, so they compare only between sites with like neighbours, and to about 0.03 electron. A positive imbalance makes Vzz more positive, but uneven p orbitals, which aren't counted, often outweigh it.", "The isomer shift is against a source in Pt, from the density at the nucleus by a straight line that is fitted to the measured shifts of 12 sites. It misses those by nearly a fifth of their range, so the shift isn't given as a value."]}, "run_times": {"this_property": ["r²SCAN single point with electric field gradients (7 atoms, 4,000 k-points): 56 s on 4 vCPUs (Intel Xeon).", "r²SCAN single point with electric field gradients on a coarser k-mesh as a check (7 atoms, 1,728 k-points): 21 s on 4 vCPUs (Intel Xeon).", "r²SCAN single point (7 atoms, 800 k-points): 20 s on 4 vCPUs (AMD EPYC).", "Together these used 6.5 vCPU-minutes."]}}